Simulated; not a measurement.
{"formula": "PdSe2", "space_group": "Pbca", "property": "core-level binding energy in X-ray photoemission", "of": {"line": "Se 3d5/2"}, "method": {"name": "HSE06 without the valence electrons' spin–orbit coupling, with a core electron taken out of one atom in a supercell of 48 atoms, and the valence electrons relaxed (ΔSCF)", "program": "dft", "known_error": "In our tests without moments, this calculation in HSE06 put 15 measured lines of elements past Ti too low by 0.4 to 2.8 eV, so only differences between one element's crystals should be set against measurements."}, "notes": ["Counted from the valence band's top, an energy tells as much of that top as of the atom's charge, and a spectrum that is counted from the Fermi level would lie higher.", "The energies are the calculation's own, with no measured line to set their scale. In the supercell, the DFT code's search for a lower state of the electrons was off. Satellites, vibrations and surfaces are left out.", "The remaining notes are on the crystal's structure and ground state.", "A real form can lie above another if it is made at high pressure or temperature. DFT can also misrank two forms, as r²SCAN puts rutile above anatase, and hcp Co above bcc."], "caution": "Some of these results are doubtful; see the notes after them.", "structure": {"cell": {"a": 5.772, "b": 5.899, "c": 7.706}, "sites": [["Pd", "4a", 0, 0, 0], ["Se", "8c", 0.1116, 0.1186, 0.4063]], "relaxed_in": "r²SCAN+rVV10", "starting_structure": "a measured one from the Crystallography Open Database"}, "values": {"binding_energy_from_the_valence_band_top_eV": null, "counted_from": "the valence band's top"}, "measured": ["The measured binding energy of the core level of its Se atoms is 54.6 eV, for the 3d5/2 line, counted from the valence band's top, by photoemission, on a single crystal (Ryu et al., arXiv:2107.08635, 2021)."], "ground_state": {"method": "r²SCAN+rVV10", "program": "dft", "energy_above_hull_meV_per_atom": 9, "magnetic_order": "none"}, "notes_on_the_results": {"notes": ["The hole leaves the supercell charged, and the permittivity with which that is corrected for couldn't be calculated. So the energies are too low, by up to about 1.5 eV in a supercell of the usual size, and aren't counted as this crystal's values. The range over the sites needs no such correction.", "These are the figures that aren't counted. Se 54.05 eV.", "In HSE06 it has a gap of 0.7 eV on this calculation's k-points, where its ground state's own bands leave none. The zero is that of those few points.", "The remaining notes are on the crystal's structure and ground state.", "The crystal lies 9 meV per atom above another structure of this formula, one built by analogy with a form of PtSe₂, in space group P-3m1.", "The ground state's bands, in r²SCAN+rVV10, touch or overlap only slightly, and that functional can close a real gap."]}, "run_times": {"this_property": ["HSE06 single point (12 atoms, 108 k-points): 54 s on 16 vCPUs (AMD EPYC).", "HSE06 ΔSCF core-level binding energy from a ground state and a spin-polarised core-hole run (48 atoms, 2×2×2 k-mesh): 34 min on 32 vCPUs (AMD EPYC).", "r²SCAN+rVV10 single point, 2 runs (12 atoms): 9 s (32 k-points) and 13 s (108 k-points) on 4 vCPUs (AMD EPYC).", "r²SCAN single point (12 atoms, 108 k-points): 13 s on 4 vCPUs (AMD EPYC).", "r²SCAN ΔSCF core-level binding energy from a ground state and a spin-polarised core-hole run (48 atoms, 3×3×3 k-mesh): 8.6 min on 16 vCPUs (AMD EPYC).", "Together these used 21 vCPU-hours."]}}